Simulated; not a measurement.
{"formula": "Bi", "space_group": "R-3m", "property": "the elastic constants, and the bulk, shear and Young's moduli, in a hybrid", "method": {"name": "small strains in a hybrid, starting from the crystal as relaxed in r²SCANh", "program": "dft", "run_in": "r²SCANh", "as_run": ["The DFT code strained the relaxed crystal in r²SCANh. Its stresses are corrected for a coarse k-mesh by runs of r²SCAN. r²SCAN has next to no gap there, so that correction is rough. With unscreened exchange a metal's shear constants may be further off."], "by_quantity": ["bulk modulus: r²SCANh, Hill's mean"], "in_general": "The crystal is strained slightly along each independent direction, in the hybrid that relaxed it and its own magnetic order. Each cell's atoms are relaxed on a coarse k-mesh, and r²SCAN's change of stress on a fine one corrects for that, except in a magnetic or correlated insulator, or where a strain nearly closes r²SCAN's gap. The moduli are Hill's means at 0 K. The DFT code relaxes the crystal and each strained cell's atoms, and gives the stresses. Our own scripts combine them and fit the constants."}, "caution": "Some of these results are doubtful; see the notes after them.", "values": {"bulk_modulus_in_GPa": 29, "shear_modulus_in_GPa": 14, "Young's_modulus_in_GPa": 37}, "structure": {"cell": {"a": 4.506, "c": 12.517}, "sites": [["Bi", "6c", 0, 0, 0.2306]], "relaxed_in": "r²SCANh", "starting_structure": "a measured one from the Crystallography Open Database"}, "notes_on_the_results": {"notes": ["The DFT code strained the relaxed crystal in r²SCANh. Its stresses are corrected for a coarse k-mesh by runs of r²SCAN. r²SCAN has next to no gap there, so that correction is rough. With unscreened exchange a metal's shear constants may be further off.", "Elastic constants in GPa (atoms relaxed under strains of about 2%, x along a and y in the plane of a and b): C₁₁ = 74.3, C₁₂ = 25.5, C₁₃ = 20.2, C₃₃ = 25.0, C₄₄ = 13.0, C₁₄ = −8.5.", "A polycrystal, by Hill's mean: bulk modulus 29.1 GPa, shear modulus 14.5 GPa, Young's modulus 37.3 GPa, Poisson's ratio 0.29. The crystal is so anisotropic that the mean is only a rough guide, since Reuss's and Voigt's bounds put the bulk modulus between 24.3 and 33.9 GPa and the shear modulus between 11.7 and 17.3 GPa.", "With 1,024 k-points on the coarse mesh in place of 729, the bulk and shear moduli are 29.2 and 14.8 GPa, and single strains' stiffnesses move by up to 5%.", "Held at the hybrid's lattice and not its own, and with its atoms relaxed, r²SCAN gives a bulk modulus of 28.7 GPa and a shear modulus of 13.9 GPa."], "on_the_method": {"caveats": ["With 1,024 k-points on the coarse mesh in place of 729, the bulk and shear moduli are 29.2 and 14.8 GPa, and single strains' stiffnesses move by up to 5%."]}}, "run_times": {"this_calculation": ["r²SCAN relaxation in a fixed cell for the elastic constants, 5 runs (2 atoms, 18×18×18 k-mesh): from 26 s to 1.8 min (both of those: 4 steps) on 16 vCPUs, summing to 4.2 min.", "r²SCANh relaxation in a fixed cell for the elastic constants, 4 runs (2 atoms, 9×9×9 k-mesh): from 2.6 min (3 steps) to 4.5 min (4 steps) on 16 vCPUs, summing to 14 min.", "r²SCAN single point for the elastic constants, 8 runs (2 atoms): from 5 s (1,024 k-points) to 8 s (9×9×9 k-mesh) on 4 vCPUs, summing to 49 s.", "r²SCAN single point for the elastic constants, 4 runs (2 atoms, 18×18×18 k-mesh): 6 to 13 s each on 16 vCPUs, summing to 32 s.", "r²SCANh single point for the elastic constants, 4 runs (2 atoms, 1,024 k-points): 2.5 to 5.8 min each on 16 vCPUs (AMD EPYC), summing to 15 min.", "Together these used 9.1 vCPU-hours."]}}